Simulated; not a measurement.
{"formula": "MnPd3Pt", "space_group": "Cmcm", "property": "Bader charges", "method": {"name": "r²SCAN, with Bader's analysis of the density", "program": "our DFT code", "known_error": "In our tests on over 100 crystals, our DFT code's and VASP's mean charges of an element differed by 0.01 e in the median, and by about 0.3 e at most, in perchlorates, where our DFT code's match a calculation with all the electrons."}, "notes": ["Sites are numbered by element in the order of the structure's list, and are given only where an element's atoms differ by 0.05 e or more.", "A Bader charge is not an oxidation state: in a salt it's usually smaller, and in an alloy it also counts how the atoms share the space.", "Our own script averages the atoms' charges, and gives any maximum of the density on a bond between two like atoms of a non-metal or metalloid to those atoms.", "Electrons between the atoms, as in an electride, count as an atom's unless the density has a maximum there.", "The values leave out spin–orbit coupling.", "The remaining notes are on the crystal's structure and ground state.", "r²SCAN can give a metal moments that are too large, or that the real one lacks, and can choose the wrong order."], "values": {"mean_charges_e": {"Mn": 0.97, "Pd": -0.22, "Pt": -0.33}, "charges_of_unlike_sites_e": {"Pd1": -0.4, "Pd2": -0.12}, "mean_basin_volumes_Å3": {"Mn": 10.4, "Pd": 15.8, "Pt": 17.4}}, "structure": {"cell": {"a": 4.199, "b": 13.287, "c": 5.395}, "sites": [["Mn", "4c", 0, 0.196, 0.25], ["Pd", "4c", 0, 0.8007, 0.25], ["Pd", "8f", 0, 0.3944, 0.5014], ["Pt", "4c", 0, 0.0039, 0.25]], "relaxed_in": "r²SCAN", "starting_structure": "a calculated one from the Alexandria database"}, "ground_state": {"method": "r²SCAN", "program": "our DFT code", "energy_above_hull_meV_per_atom": 91, "magnetic_order": "antiferromagnetic"}, "run_times": {"this_property": ["Our DFT code, r²SCAN single point with Bader charges (10 atoms, 576 k-points, spin-polarised): 1.8 min on 16 vCPUs (Intel Xeon)."]}}